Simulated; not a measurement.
{"formula": "Ba2Mn2As2O", "space_group": "C2/m", "property": "surface energy and band edges", "of": {"face": "(0 0 1)", "termination": "Ba, with As at 0.17 Å beneath it as cut"}, "method": {"name": "r²SCAN on a slab, with HSE06 for the band edges that are marked so", "program": "dft", "known_error": "Magnets with a gap are untested, and on ten faces of other crystals ionisation energies were on average 0.8 eV too low in r²SCAN and 0.4 eV off in HSE06, and up to 1.7 and 1.1 too low."}, "notes": ["The slab was started in the crystal's magnetic order, and no other was tried at the face.", "The band edges are the crystal's own, and leave out the face's states in the gap.", "The moments are sizes, for each element's outermost atoms, however deep those lie. Each is within a sphere whose radius is about 0.4 of its atom's shortest bond, so a change in that bond at the face changes the value by that alone.", "The cut breaks 15.8 Ba–As (3.48 Å) bonds per nm², for the two new faces together.", "The slab's atoms weren't shaken in DFT, so any distortion that orders the orbitals at the face may have been missed. In our tests with a U on six faces whose ions have a choice of orbitals, shaking lowered two surface energies, by 12 and 23%.", "The slab is bare and stoichiometric. A learned potential (PET-OMat) chose its cut and starting positions, from which r²SCAN relaxed it, with its middle held. A reconstruction may have been missed.", "The remaining notes are on the crystal's structure and ground state.", "r²SCAN can choose the wrong magnetic order, or give one to a crystal that really has none."], "caution": "The crystal's structure or ground state is in some doubt; see the notes after the results.", "structure": {"cell": {"a": 12.038, "b": 4.199, "c": 7.53, "beta": 121.79}, "sites": [["Ba", "4i", 0.4509, 0, 0.7035], ["Mn", "4i", 0.1865, 0, 0.0677], ["As", "4i", 0.1895, 0, 0.7304], ["O", "2a", 0, 0, 0]], "relaxed_in": "r²SCAN", "starting_structure": "a calculated one from the Materials Project", "slab": {"atoms": 21, "thickness_A": 19.2, "surface_cell": {"a": 4.2, "b": 6.37, "gamma": 109.2}}}, "values": {"surface_energy_J_per_m2": 0.48, "ionisation_energy_eV": 3.02, "electron_affinity_eV": 1.85, "ionisation_energy_hse06_eV": 3.39, "electron_affinity_hse06_eV": 1.77, "gap_at_face_eV": 0.94, "filled_surface_states_above_valence_top_eV": 0.22, "tensile_surface_stress_averaged_over_directions_N_per_m": 0.8, "outer_atoms_move_out_from_slab_middle_A": {"Ba": -0.12}, "moment_within_spheres_of_topmost_atoms_μB": {"Mn": 3.66}, "their_moment_within_spheres_in_the_crystal_μB": {"Mn": 3.62}}, "ground_state": {"method": "r²SCAN", "program": "dft", "energy_above_hull_meV_per_atom": 0, "magnetic_order": "antiferromagnetic"}, "notes_on_the_results": {"notes": ["The remaining notes are on the crystal's structure and ground state.", "Without a U, the gap in r²SCAN of a compound with moments on an open d shell can be several times too narrow."]}, "run_times": {"this_property": ["The learned potential PET-OMat, first guess at the structure, which DFT may not use (7 atoms): 11 s on 4 vCPUs (AMD EPYC).", "The learned potential PET-OMat, screening and relaxations of candidate slabs, 3 runs (at most 96 atoms): from 26 s (1 face) to 2.1 min (14 faces) on 16 vCPUs (AMD EPYC), summing to 3.0 min.", "r²SCAN relaxation in a fixed cell, 6 runs (spin-polarised, cell with vacuum): from 25 s (14 atoms, 16 k-points, 5 steps) to 59 s (42 atoms, 6 k-points, 5 steps) on 16 vCPUs (AMD EPYC), summing to 3.9 min.", "r²SCAN single point, 5 runs (spin-polarised): from 27 s (14 atoms, 9 k-points, cell with vacuum) to 50 s (7 atoms, 168 k-points) on 4 vCPUs (AMD EPYC), summing to 3.1 min.", "r²SCAN single point, 7 runs (spin-polarised, cell with vacuum): from 22 s (21 atoms, 16 k-points) to 69 s (42 atoms, 12 k-points) on 16 vCPUs (AMD EPYC), summing to 4.9 min.", "r²SCAN single point with band energies, 3 runs (spin-polarised, cell with vacuum): from 82 s (21 atoms, 25 k-points, bands at 32 k-points) to 2.7 min (42 atoms, 12 k-points, bands at 20 k-points) on 16 vCPUs (AMD EPYC), summing to 5.8 min.", "r²SCAN single point with band energies (7 atoms, 45 k-points, bands at 1 k-point, spin-polarised): 11 s on 4 vCPUs (AMD EPYC).", "HSE06 single point with band energies (7 atoms, 45 k-points, bands at 4 k-points, spin-polarised): 40 s on 16 vCPUs (AMD EPYC).", "PBEsol+U single point (7 atoms, 24 k-points, spin-polarised): 10 s on 4 vCPUs (AMD EPYC).", "HSE06 single point, 4 runs (spin-polarised): from 83 s (7 atoms, 45 k-points) to 46 min (21 atoms, 16 k-points, cell with vacuum) on 16 vCPUs (AMD EPYC), summing to 87 min.", "Together these used 28 vCPU-hours.", "These runs were for 3 cuts of its faces together."]}}